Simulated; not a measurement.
{"formula": "Ce4O3Cl4", "space_group": "Pmm2", "property": "band gap", "method": {"name": "HSE06, without phonons or spin–orbit coupling", "program": "dft", "known_error": "We have no test on such magnets, and in our tests on 44 magnetic insulators of 3d metals HSE06 missed the measured gap by 0.7 eV on average."}, "notes": ["The least direct gap is taken within one spin.", "Coordinates of k are in the reciprocal axes of the conventional cell.", "The remaining notes are on the crystal's structure and ground state.", "r²SCAN+U can choose the wrong magnetic order, or give one to a crystal that really has none."], "caution": "The crystal's structure or ground state is in some doubt; see the notes after the results.", "values": {"band_gap_eV": 1.18, "gap_type": "between opposite spins", "valence_top_at": "zone-boundary point k = (0.5, 0, 0.5)", "conduction_bottom_at": "zone-boundary point k = (0, 0, 0.5)", "least_direct_gap_eV": 1.54, "least_direct_gap_at": "zone-boundary point k = (0, 0, 0.5)", "sizes_of_the_largest_moments_within_atomic_spheres_μB": {"Ce": 0.95}}, "structure": {"cell": {"a": 4.034, "b": 8.075, "c": 6.943}, "sites": [["Ce", "1a", 0, 0, 0], ["Ce", "1b", 0, 0.5, 0.0142], ["Ce", "2h", 0.5, 0.2479, 0.6481], ["O", "1c", 0.5, 0, 0.8255], ["O", "2g", 0, 0.2571, 0.8274], ["Cl", "1a", 0, 0, 0.4576], ["Cl", "1b", 0, 0.5, 0.4702], ["Cl", "2h", 0.5, 0.251, 0.1919]], "relaxed_in": "r²SCAN+U (U = 1 eV on Ce)", "starting_structure": "a calculated one from the Open Quantum Materials Database"}, "ground_state": {"method": "r²SCAN+U", "program": "dft", "energy_above_hull_meV_per_atom": 0, "band_gap_eV": 0.31, "magnetic_order": "ferrimagnetic", "kind_of_order_is_decided_in_this_method": false}, "notes_on_the_results": {"notes": ["The valence top is in the minority spin, and the conduction bottom in the other.", "HSE06's result is from a start with the d or f orbitals filled another way.", "From the usual start a spin shrank or turned over, and the run ended 20 meV per atom higher, with no atom moved.", "The remaining notes are on the crystal's structure and ground state.", "The lowest calculated mixture of competing phases rests on the fitted energy of Ce, with which that metal's compounds are usually off by 0.1 eV for each of its atoms, and seldom by over 0.3. Alloys and other metal-rich compounds of Ce are left out in r²SCAN+U, and one of them might lower the mixture.", "The magnetic order is undecided, since the lowest states are too close to rank with confidence.", "The gap depends on the order: in r²SCAN+U and on the same k-points, another state, with opposed spins and no net moment, has a gap that is 0.14 eV wider."]}, "run_times": {"this_property": ["HSE06 single point with band energies, with its SCF unconverged (11 atoms, 45 k-points, bands at 10 k-points, spin-polarised): 35 s on 16 vCPUs (AMD EPYC).", "HSE06 single point with band energies, 2 runs (11 atoms, 45 k-points, bands at 10 k-points, spin-polarised): 7.0 to 10 min each on 16 vCPUs (AMD EPYC).", "PBEsol+U single point, 2 runs (11 atoms, 18 k-points, spin-polarised): 15 to 53 s each on 4 vCPUs (AMD EPYC).", "PBEsol+U search for the lowest filling of the orbitals (11 atoms, 18 k-points, spin-polarised, light settings): 66 s on 4 vCPUs (AMD EPYC).", "Together these used 4.9 vCPU-hours."]}}